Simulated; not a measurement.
{"formula": "CsKThF6", "space_group": "P-31c", "property": "relaxed structure and formation energy", "method": {"name": "r²SCAN", "program": "our DFT code", "known_error": "On oxides and halides in our tests, it missed measured formation enthalpies by 0.07 eV per atom and volumes by 1% on average. Its competing phases and elements may have used any of our builds. Put on one zero, their energies agreed within 0.13 meV per atom in nine of ten, but about one magnetic run in fifty ended in another state."}, "notes": ["A learned potential took the relaxation's first steps, and DFT finished it. No distortion of lower symmetry was looked for, except any that an order of spins or orbitals brings, so the crystal may be unstable against one.", "The values with spin–orbit coupling rest on a further run, with no atom moved. All the others leave it out. In our tests on ThN and ThTe, the coupling raised the formation energy by 0.01 eV per atom in our DFT code, but by 0.06 and 0.03 in VASP.", "The hull is built from a list of measured and predicted phases of these elements, in the same method. Most of those were relaxed by a learned potential and then loosely by DFT, which in a few left the potential's cell as it was.", "In our tests the cohesive energies of Th to Cm missed by up to 1 eV per atom.", "The formation energy is relative to bcc Cs, bcc K, fcc Th and F₂ molecules.", "Our list of phases has no other structure of this formula, so none was compared.", "Thorium has no stable isotope, so this crystal is radioactive.", "The gap of a halide in r²SCAN is typically 25 to 35% too narrow, by our tests.", "With spin–orbit coupling a gap in r²SCAN is usually too narrow, so it needn't be nearer the real one than the gap without."], "values": {"formation_energy_eV_per_atom": -3.757, "energy_above_hull_meV_per_atom": 123, "cohesive_energy_eV_per_atom": 5.17, "band_gap_eV": 7.03, "gap_is_direct": true, "least_direct_gap_eV": 7.03, "density_g_per_cm3": 3.79, "volume_Å3_per_atom": 25.24, "magnetic_order": "none", "formation_energy_with_spin_orbit_eV_per_atom": -3.758, "band_gap_with_spin_orbit_eV": 6.72, "least_direct_gap_with_spin_orbit_eV": 6.72, "dimensions_of_bonding": 3, "is_polar": false, "nearest_neighbours_Å": {"Th–F": 2.24, "K–F": 2.66, "Cs–F": 3.04}, "neighbours": {"Cs": "6 F at 3.04 Å [CsF₆ octahedron]", "K": "6 F at 2.66 Å", "Th": "6 F at 2.24 Å [ThF₆ octahedron, angles 82 to 94°]", "F": "1 Th at 2.24 Å, 1 K at 2.66 Å and 1 Cs at 3.04 Å"}, "shortest_distances_of_other_pairs_Å": {"K–Th": 3.91}, "lowest_mixture_of_other_formulas": [{"formula": "Cs2ThF6", "space_group": "P-62m", "share_of_atoms": 0.5, "formation_energy_eV_per_atom": -3.866, "structure_is_by_analogy": true}, {"formula": "K2ThF6", "space_group": "P-62m", "share_of_atoms": 0.5, "formation_energy_eV_per_atom": -3.894, "structure_is_from": "the Materials Project"}], "energy_above_that_mixture_meV_per_atom": 123}, "structure": {"cell": {"a": 6.766, "c": 11.459}, "sites": [["Cs", "2b", 0, 0, 0], ["K", "2c", "1/3", "2/3", 0.25], ["Th", "2d", "2/3", "1/3", 0.25], ["F", "12i", 0.0455, 0.3955, 0.646]], "relaxed_in": "r²SCAN", "before_relaxation": {"source": "a calculated one from the Alexandria database", "space_group": "P-31c", "cell": {"a": 6.895, "c": 10.991}, "sites": [["Cs", "2b", 0, 0, 0], ["K", "2c", "1/3", "2/3", 0.25], ["Th", "2d", "2/3", "1/3", 0.25], ["F", "12i", 0.0489, 0.3979, 0.6422]]}}, "notes_on_the_results": {"notes": ["No moments survive from a start with parallel spins.", "The band gap is direct, at Γ."]}, "run_times": {"relaxation_and_ground_state": ["The learned potential PET-MAD, first guess at the structure, which DFT may not use (18 atoms): 16 s on 4 vCPUs (AMD EPYC).", "Our DFT code, r²SCAN single point, 3 runs (18 atoms): from 21 s (18 k-points) to 31 s (144 k-points) on 4 vCPUs (Intel Xeon), summing to 79 s.", "Our DFT code, r²SCAN relaxation (18 atoms, 24 k-points, 6 steps): 27 s on 4 vCPUs (Intel Xeon).", "Our DFT code, r²SCAN single point with band energies (18 atoms, 32 k-points, bands at 24 k-points): 7 s on 16 vCPUs (Intel Xeon).", "Our DFT code, r²SCAN single point with band energies (18 atoms, 32 k-points, bands at 9 k-points): 32 s on 4 vCPUs (Intel Xeon).", "Our DFT code, r²SCAN+SOC single point with band energies, 2 runs (18 atoms, 18 k-points): 7 s (with a search for the band edges over many further k-points) and 12 s (bands at 7 k-points) on 16 vCPUs.", "Together these used 17 vCPU-minutes."]}}